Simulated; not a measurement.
{"series": "The residual resistivity of TiSi2 (C54) as it loses its order", "what_changes": "the long-range chemical order, and lastly the lattice", "about": "These values are gathered from the members' own records, and the series may have further members that aren't given here. A pair of members is compared in the methods that have both. The methods disagree on it if two put it in opposite orders, each by more than any stated margin, and it's otherwise too close to tell if one is within that margin. Signs are counted likewise. A percentage is null where the mean size is within the margin. Agreement between methods doesn't show that they're right.", "quantities": [{"quantity": "the residual resistivity, in µΩ·cm", "methods_and_checks": [{"for": ["an order of 0.89", "an order of 0.74", "an order of 0.51"], "about": "The Kubo–Greenwood formula on plane-wave DFT in VASP, with our own extrapolation from an added scattering rate η to none, in three random supercells of about 200 sites, with their atoms at rest after relaxations by a learned potential and then PBEsol. The cells' scatter leaves a value unsure by several per cent or more, in all the methods alike, so close members' order is unsure. We didn't calculate whether a crystal would hold so much disorder. We compared about 680 of our results with about 3 defects for each 100 sites, in PBEsol, with the dilute limit by another method and program, which they needn't match exactly. In hosts with ample carriers, about 530 defects with no spin gave a median of 0.99 times that limit, with four fifths between 0.78 and 1.22 times, and all between 0.3 and 2.5. Another 70 weak scatterers, whose limit is under 5 µΩ·cm, gave 0.8 to 2.3 times, and 34 that were run with spin 0.2 to 1.9. In semimetals and other hosts with few carriers, 46 gave 0.1 to 3.3 times. That leaves out the cases that we call unresolved and ten whose guests lay in another place, and no larger amount was compared. The functionals share these errors, so their spread is no bound on them. This method narrowly passed its lab check on crystals. r²SCAN (or PBEsol, for three with moments) was off by a factor of 1.32 on average, where our limit for passing is 1.35, against the measured residual resistivities of 21 crystals with 2 to 26% of vacancies or solutes. It gave 0.6 to 1.3 times the measured value, but 3.5 times for one nitride whose perfect crystal is unstable. It put in the right order all ten pairs that differ only in amount, and whose measured values differ by over 20%. None had interstitials or exchanged atoms, and none was of NiAl, TiN, Ru, Mo, Rh or Ir."}, {"for": ["amorphous"], "about": "The Kubo–Greenwood formula on plane-wave DFT in VASP, with our own extrapolation from an added scattering rate η to none, in three glasses of about 140 atoms that a learned potential quenched, with their atoms at rest after relaxations by a learned potential and then PBEsol. The cells' scatter leaves a value unsure by several per cent or more, in all the methods alike, so close members' order is unsure. We haven't tested the size of the glass's cell, or the speed of its quench. This method missed its lab check on glasses. r²SCAN (or PBEsol, for one with moments) was off by a factor of 1.5 on average, where our limit for passing is 1.35, against the measured resistivities of 14 amorphous alloys of transition metals with Si, Al or N. It was too low for 12 of them, and sevenfold too low for the richest in Si. It also put two of Ti with Si in the wrong order, among three pairs that differ only in composition. All were of two elements, only one had N, and none had Cu, Ru, Rh, Ir, B, C, O or two transition metals."}], "members": [{"member": "an order of 0.89", "r²SCAN": 97.7, "PBEsol": 99.6, "LDA": 101.0}, {"member": "an order of 0.74", "r²SCAN": 155.0, "PBEsol": 154.0, "LDA": 156.0}, {"member": "an order of 0.51", "note": "In the relaxation up to 36% of a cell's atoms on sites moved by over 0.6 Å, so the lattice has partly rebuilt itself, and the name says only how it began. A cell changed its shape by 5%, which a film's surroundings might not allow. A relaxation stopped early, with forces of up to 0.16 eV/Å and pressures of up to 0.2 GPa.", "r²SCAN": 168.0, "PBEsol": 164.0, "LDA": 165.0}, {"member": "amorphous", "note": "In our lab check, glasses with 65% of Si or more came out too low, by up to sevenfold.", "r²SCAN": 180.0, "PBEsol": 174.0, "LDA": 175.0}], "agreement": {"margin": 2.0, "all methods": {"on_each_member's_sign": {"agree": 4, "disagree": 0}, "on_each_pair's_order": {"agree": 6, "disagree": 0}}, "PBEsol against r²SCAN": {"on_each_member's_sign": {"agree": 4, "disagree": 0}, "on_each_pair's_order": {"agree": 6, "disagree": 0}, "mean_difference": -2.28, "mean_absolute_difference_as_percent_of_the_mean_size": 2.1, "mean_absolute_difference_in_changes_between_members_as_percent_of_their_mean_size": 10.3}, "LDA against r²SCAN": {"on_each_member's_sign": {"agree": 4, "disagree": 0}, "on_each_pair's_order": {"agree": 6, "disagree": 0}, "mean_difference": -0.925, "mean_absolute_difference_as_percent_of_the_mean_size": 2.0, "mean_absolute_difference_in_changes_between_members_as_percent_of_their_mean_size": 11.1}}}]}